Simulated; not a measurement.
{"formula": "Pb2Zr3Se8", "space_group": "C2/m", "property": "electric field gradients and quadrupole couplings", "method": {"name": "r²SCAN+rVV10", "program": "dft", "known_error": "In our tests on 74 crystals, 83 quadrupole couplings of various elements lay typically 10% from the measured ones, and within 25% four times in five, though small ones can be far off."}, "notes": ["The gradients are for atoms at rest. Vzz is the tensor's principal value of largest size. A coupling is the size of eQVzz/h, for the isotope's tabulated quadrupole moment Q (Stone, IAEA, INDC(NDS)-0833, 2021). A site's number counts its element's sites in the structure's order.", "Spin–orbit coupling is left out, which can move the gradients at and beside Pb. In our tests it moved some heavy elements' by next to nothing, and Bi's in Bi₂Se₃ by over half.", "We haven't compared a gradient at Pb with measurement, so the known error doesn't cover it."], "caution": "Some of these results are doubtful; see the notes after them.", "values": {"sites": {"Pb": {"Vzz_1e21_V_per_m2": 14.2, "asymmetry": 0.6}, "Zr1": {"Vzz_1e21_V_per_m2": 3.27, "asymmetry": 0.3, "Vzz_axis": "towards a neighbouring Se", "isotope": "91Zr", "quadrupole_coupling_size_MHz": 13.9, "highest_NQR_line_MHz": 4.1}, "Zr2": {"Vzz_1e21_V_per_m2": 1.9, "asymmetry": 0.89, "Vzz_axis": "along c", "isotope": "91Zr", "quadrupole_coupling_size_MHz": 8.1, "highest_NQR_line_MHz": 2.18}, "Se1": {"Vzz_1e21_V_per_m2": -2.71, "asymmetry": 0.97}, "Se2": {"Vzz_1e21_V_per_m2": 6.77, "asymmetry": 0.71}, "Se3": {"Vzz_1e21_V_per_m2": -6.62, "asymmetry": 0.22}}}, "structure": {"cell": {"a": 14.657, "b": 7.749, "c": 6.803, "beta": 107.38}, "sites": [["Pb", "4i", 0.2573, 0, 0.8347], ["Zr", "2a", 0, 0, 0], ["Zr", "4h", 0, 0.2612, 0.5], ["Se", "4i", 0.107, 0, 0.3964], ["Se", "4i", 0.3834, 0, 0.551], ["Se", "8j", 0.1083, 0.2419, 0.8989]], "relaxed_in": "r²SCAN+rVV10", "starting_structure": "a calculated one from the Alexandria database"}, "ground_state": {"method": "r²SCAN+rVV10", "program": "dft", "energy_above_hull_meV_per_atom": 63, "magnetic_order": "none"}, "notes_on_the_results": {"notes": ["Where the asymmetry is near 1, Vzz's sign and axis say little.", "The remaining notes are on the crystal's structure and ground state.", "Spin–orbit coupling narrows the gap in r²SCAN+rVV10 little, if at all. In our tests on such compounds of Pb, Bi or Po, that gap was typically 20 to 30% narrower than HSE06's, which may itself be too wide."]}, "run_times": {"this_property": ["r²SCAN+rVV10 single point with electric field gradients (13 atoms, 120 k-points): 8 s on 16 vCPUs (AMD EPYC)."]}}